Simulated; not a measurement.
{"formula": "Sr3YRhO6", "space_group": "R-3c", "property": "lattice thermal conductivity", "of": {"temperature_K": 600}, "method": {"name": "the phonons' Boltzmann equation with three-phonon, four-phonon and isotope scattering, and wave-like tunnelling between branches, on forces from r²SCAN", "program": "The DFT code, phono3py 4.13 and FourPhonon 1.3, with our own scripts for the force constants", "known_error": "In our test of r²SCAN near 300 K on 44 crystals that are bonded in three dimensions, it lay typically 13% above single crystals' measured values and 50% above polycrystals', and one in ten was off by a factor of 2."}, "notes": ["The crystal is taken as perfectly ordered, and any mixing of its elements on one kind of site, as in a solid solution, would usually lower the conductivity, and greatly if their masses differ widely.", "The conductivity is a mean over directions, for the perfect lattice as it is at 0 K, whether or not that survives to this temperature.", "The force constants were fitted to the forces in 64 randomly displaced supercells, with Born charges found by perturbation theory with r²SCAN.", "The strongest bonds set the cubic forces' share, which says little of a loosely held atom.", "The carriers' medians are weighted by the heat that each mode carries, and that of the free path needn't be the product of the other two. These medians follow whichever modes still carry the heat, so more scattering can raise them.", "Branches are counted from the lowest at each wavevector.", "The phonons' mesh has 375 wavevectors, and a listed mode's share of the heat is that of all its equivalent wavevectors together. The modes nearest Γ also stand for the longer waves that the mesh misses, so their shares, and those of the lowest frequencies, depend on the mesh.", "Tunnelling between branches is in the conductivity, and is left out of the shares of the heat and of the medians.", "The grains' walls are taken to scatter every phonon. The values by axis within one grain have the bulk crystal's tunnelling.", "Wavevectors q are in the reciprocal axes of the conventional cell.", "The remaining notes are on the crystal's structure and ground state.", "In our tests on compounds of Rh, Ir, Pd, Pt or Au with oxygen or a halogen, the gap in r²SCAN was typically 30 to 50% narrower than HSE06's, which may itself be too wide."], "values": {"conductivity_W_per_m_K": 3.1, "conductivity_by_axis_W_per_m_K": {"a": 2.5, "b": 2.5, "c": 4.4}, "isotopically_pure_conductivity_W_per_m_K": 3.1, "conductivity_in_100_nm_grains_W_per_m_K": 2.7, "conductivity_by_axis_within_one_100_nm_grain_W_per_m_K": {"a": 2.1, "b": 2.1, "c": 3.8}, "frequency_below_which_heat_is_carried_in_100_nm_grains_cm-1": {"50%": 85, "90%": 245}, "percent_of_heat_by_the_lowest_three_branches_in_100_nm_grains": 60, "lattice_thermal_diffusivity_mm2_per_s": 1.1, "isochoric_heat_capacity_MJ_per_m3_K": 2.77, "heat_carriers": {"median_free_path_nm": 9.9, "median_speed_km_per_s": 3.1, "median_lifetime_ps": 3.1, "percent_of_heat_capacity_that_carries_half_the_heat": 1.2}, "frequency_below_which_heat_is_carried_cm-1": {"50%": 76, "90%": 208}, "percent_of_heat_by_frequency_cm-1": {"0 to 50": 30, "50 to 100": 38, "100 to 150": 15, "150 to 200": 6, "200 to 250": 5, "250 to 300": 2, "over 300": 5}, "percent_of_heat_by_branch": {"1": 19, "2": 22, "3": 25, "4": 5, "5": 3, "6": 1, "7 to 66": 26}, "modes_that_carry_the_most_heat": [{"branch": 3, "at": "q = (1/5, 0, 0)", "equivalent_wavevectors": 6, "frequency_cm-1": 44, "speed_km_per_s": 5.5, "lifetime_ps": 9.6, "percent_of_heat": 4.9}, {"branch": 3, "at": "q = (0, 0, 1/5)", "equivalent_wavevectors": 2, "frequency_cm-1": 39, "speed_km_per_s": 6.5, "lifetime_ps": 24, "percent_of_heat": 4.3}, {"branch": 1, "at": "q = (1/5, 0, 0)", "equivalent_wavevectors": 6, "frequency_cm-1": 24, "speed_km_per_s": 3.1, "lifetime_ps": 18, "percent_of_heat": 2.9}, {"branch": 2, "at": "q = (1/5, 0, 0)", "equivalent_wavevectors": 6, "frequency_cm-1": 26, "speed_km_per_s": 3.3, "lifetime_ps": 14, "percent_of_heat": 2.6}, {"branch": 3, "at": "q = (1/5, 0, 1/5)", "equivalent_wavevectors": 6, "frequency_cm-1": 59, "speed_km_per_s": 5.8, "lifetime_ps": 5.7, "percent_of_heat": 2.5}, {"branch": 3, "at": "q = (0, 1/5, 1/5)", "equivalent_wavevectors": 6, "frequency_cm-1": 56, "speed_km_per_s": 5.7, "lifetime_ps": 5.8, "percent_of_heat": 2.5}, {"branch": 2, "at": "q = (0, 1/5, 1/5)", "equivalent_wavevectors": 6, "frequency_cm-1": 35, "speed_km_per_s": 3.5, "lifetime_ps": 14, "percent_of_heat": 2.3}, {"branch": 2, "at": "q = (1/5, 0, 1/5)", "equivalent_wavevectors": 6, "frequency_cm-1": 34, "speed_km_per_s": 3.5, "lifetime_ps": 14, "percent_of_heat": 2.2}], "heat_capacity_weighted_anharmonic_linewidth_percent_of_frequency": 3.7, "cubic_forces_at_classical_thermal_displacements_percent_of_harmonic": 20, "four_phonon_percent_of_heat_carrying_phonons_scattering": 10, "tunnelling_percent_of_conductivity": 20}, "structure": {"cell": {"a": 9.775, "c": 11.335}, "sites": [["Sr", "18e", 0.3696, 0, 0.25], ["Y", "6a", 0, 0, 0.25], ["Rh", "6b", 0, 0, 0], ["O", "36f", 0.0226, 0.179, 0.3877]], "relaxed_in": "r²SCAN", "starting_structure": "a calculated one from the Materials Project"}, "ground_state": {"method": "r²SCAN", "program": "dft", "energy_above_hull_meV_per_atom": 0, "magnetic_order": "none"}, "notes_on_the_results": {"notes": ["The conductivity would be 10% higher without four-phonon scattering, and unchanged in the relaxation-time approximation.", "Our own correction for the longest sound waves, which phono3py's mesh samples poorly, gives 10% of the conductivity.", "Tunnelling isn't calculated again for the mean values without four-phonon scattering, with one isotope of each element and in grains, but is held at 0.61 W/(m K).", "By the fitted force constants, the lowest optical mode at Γ is 108 cm⁻¹, moving the atoms mostly perpendicular to c, with 69% of its kinetic energy on Sr and 25% on Y; and the lowest mode of the waves that double the cell, at q = (1/2, 0, 1/2), is 71 cm⁻¹, moving the atoms mostly perpendicular to c, with 51% of its kinetic energy on Sr, 19% on Y, 16% on O and 14% on Rh.", "A separate calculation of its harmonic spectrum, by frozen waves, found no imaginary mode at its own wavevectors."]}, "run_times": {"this_property": ["Drawing of randomly displaced supercells: 3 s on 4 vCPUs (AMD EPYC).", "r²SCAN single point, 56 runs: from 12 s (88 atoms, 4 k-points) to 39 s (110 atoms, 2×2×2 k-mesh) on 16 vCPUs (AMD EPYC), summing to 18 min.", "r²SCAN single point, 12 runs (66 atoms, 4 k-points): 30 to 37 s each on 4 vCPUs (AMD EPYC), summing to 6.8 min.", "r²SCAN DFPT permittivity and Born charges with their ground state (22 atoms, 54 k-points, further k-points of its own for the field's response): 15 s on 16 vCPUs (AMD EPYC).", "phono3py and FourPhonon, phonon Boltzmann transport with three-phonon scattering and randomly sampled four-phonon processes, after a fit of force constants to given forces (22 atoms, 375 three-phonon q-points): 6.1 min on 16 vCPUs (AMD EPYC).", "Together these used 7.1 vCPU-hours."]}}